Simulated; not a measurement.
{"formula": "LaAgTe2", "space_group": "P-42_1m", "property": "Bader charges", "method": {"name": "r²SCAN+rVV10, with Bader's analysis of the density", "program": "our DFT code", "known_error": "In our tests on over 100 crystals, our DFT code's and VASP's mean charges of an element differed by 0.01 e in the median, and by about 0.3 e at most, in perchlorates, where our DFT code's match a calculation with all the electrons."}, "notes": ["A Bader charge is not an oxidation state: in a salt it's usually smaller, and in an alloy it also counts how the atoms share the space.", "Our own script averages the atoms' charges, and gives any maximum of the density on a bond between two like atoms of a non-metal or metalloid to those atoms.", "The values leave out spin–orbit coupling.", "The remaining notes are on the crystal's structure and ground state.", "r²SCAN+rVV10 puts Cu's and Ag's filled d levels too high, so such a compound's gap is typically 0.6 to 1.1 eV too narrow, and can close."], "values": {"mean_charges_e": {"Ag": 0.14, "La": 1.74, "Te": -0.94}, "mean_basin_volumes_Å3": {"Ag": 25.4, "La": 22.9, "Te": 41.8}}, "structure": {"cell": {"a": 7.34, "c": 4.893}, "sites": [["Ag", "2a", 0, 0, 0], ["La", "2c", 0, 0.5, 0.2195], ["Te", "4e", 0.2007, 0.7007, 0.7323]], "relaxed_in": "r²SCAN+rVV10", "starting_structure": "a calculated one from the Alexandria database"}, "ground_state": {"method": "r²SCAN+rVV10", "program": "our DFT code", "energy_above_hull_meV_per_atom": 85, "magnetic_order": "none"}, "notes_on_the_results": {"notes": ["The remaining notes are on the crystal's structure and ground state.", "Another structure of this formula, one from Alexandria in space group P2_1/c, lies 79 meV per atom below the crystal."]}, "run_times": {"this_property": ["Our DFT code, r²SCAN+rVV10 single point with Bader charges (8 atoms, 144 k-points): 37 s on 4 vCPUs (Intel Xeon)."]}}